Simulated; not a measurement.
{"formula": "SrHgZnF6", "space_group": "P-31c", "property": "orbital make-up of the electronic states", "method": {"name": "r²SCAN, with Löwdin's projections of the states", "program": "our DFT code", "known_error": "In our tests on 61 crystals, our DFT code and VASP agreed within 0.05 eV on a centre and 1 point on a share nine times in ten, but another choice of orbitals often changes a share by 10 to 60% of itself, and typically moves a centre by 0.1 eV, or by 0.3 for an early metal's d and 0.7 for a metal's p."}, "notes": ["Our DFT code projects the states on free atoms' orbitals, made orthogonal by Löwdin's method, and our own script averages over energy, so counts and shares are approximate.", "A shell's centre is the mean energy of the middle 80% of its filled states, over all its element's atoms, and its marks are the means around their 10% and 90% points. Its count includes its share of the bonds, so a formally empty shell has one too.", "What a shell has below the lowest energy that is counted, as in the 2s bands of N, O and F, is left out, so its count can be short.", "In our tests against measurement (in arXiv:1505.05245 and arXiv:2007.11150), r²SCAN put the d states of Zn and Cd 1.6 to 3.2 eV too high.", "Energies are from the valence-band top, and states are counted down to −12 eV, or −17 for Hg 5d and Zn 3d. A shell may have gaps between its marks, so its centre is a mean and needn't be a level. Weight in a distant band can pull a mark far out, and the centre too.", "The shares of the highest filled and the lowest empty state are means over any states that are degenerate with them. Those within 0.3 eV can differ, since a flatter band nearby can outweigh that state.", "The empty d shell of Sr is projected on for the shares, and not for the counts.", "The d shell of Sr is wide enough to take in part of the neighbours' states, so its weight in the filled states can be too high.", "These states are calculated without spin–orbit coupling, which would split Hg 5d.", "The remaining notes are on the crystal's structure and ground state.", "The gap of a halide in r²SCAN is typically 25 to 35% too narrow, by our tests."], "caution": "Some of these results are doubtful; see the notes after them.", "structure": {"cell": {"a": 5.681, "c": 10.123}, "sites": [["Sr", "2b", 0, 0, 0], ["Hg", "2c", "1/3", "2/3", 0.25], ["Zn", "2d", "2/3", "1/3", 0.25], ["F", "12i", 0.0364, 0.3687, 0.6382]], "relaxed_in": "r²SCAN", "starting_structure": "a calculated one from the Alexandria database"}, "values": {"filled_shells": {"Hg 5d": {"electrons_per_atom": 9.9, "centre_eV": -3.63, "lower_mark_eV": -4.8, "upper_mark_eV": -0.7}, "Zn 3d": {"electrons_per_atom": 10.0, "centre_eV": -2.62, "lower_mark_eV": -4.1, "upper_mark_eV": -0.4}, "F 2p": {"electrons_per_atom": 5.8, "centre_eV": -2.24, "lower_mark_eV": -4.3, "upper_mark_eV": -0.6}}, "shares_within_0.3_eV_of_the_valence_band_top_percent": {"F 2p": 62, "Zn 3d": 19, "Hg 5d": 17, "Sr 4d": 1, "the rest": 1}, "shares_within_0.3_eV_of_the_conduction_band_bottom_percent": {"F 2p": 16, "the rest": 83}, "shares_of_the_highest_filled_state_percent": {"F 2p": 64, "Zn 3d": 19, "Hg 5d": 17}, "shares_of_the_lowest_empty_state_percent": {"F 2p": 14, "the rest": 86}}, "ground_state": {"method": "r²SCAN", "program": "our DFT code", "energy_above_hull_meV_per_atom": 54, "magnetic_order": "none"}, "notes_on_the_results": {"notes": ["The rest of the states lies in shells that aren't named, such as most elements' outer s, or in no orbital, as between the atoms. At the conduction-band bottom it is so large that the named shells are a poor description. Most metals' empty p shells aren't projected on, so their neighbours' counts and shares take in part of that weight."]}, "run_times": {"this_property": ["Our DFT code, r²SCAN single point with density of states, 2 runs (18 atoms, 75 k-points, 726-point k-mesh for the density of states): 20 to 25 s each on 16 vCPUs (Intel Xeon).", "Of these, the runs added for the analysis of the shells (methods run: r²SCAN) used 5.3 vCPU-minutes.", "Of these, the runs added for the analysis of the band edges (methods run: r²SCAN) used 6.7 vCPU-minutes.", "A calculation may also rest on runs that weren't added for it."]}}